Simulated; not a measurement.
{"series": "TiBr4* + Al* → TiBr3* + AlBr*, on the clean faces of conductors", "what_changes": "the face", "about": "These values are gathered from the members' own records, and the series may have further members that aren't given here. A pair of members is compared in the methods that have both. The methods disagree on it if two put it in opposite orders, each by more than any stated margin, and it's otherwise too close to tell if one is within that margin. Signs are counted likewise. A percentage is null where the mean size is within the margin. Agreement between methods doesn't show that they're right.", "quantities": [{"quantity": "the reaction's energy, in eV", "methods_and_checks": ["Plane-wave PAW DFT. rev-vdW-DF2 made the structures and vibrations, from starts that learned potentials proposed, and r²SCAN+rVV10, optB88-vdW and RPBE are single points on those structures. optB88-vdW is close kin to rev-vdW-DF2, so their agreement shows little, and RPBE has no dispersion, so it binds large fragments too weakly. A star marks what is adsorbed. Each fragment is alone in its cell on a clean face, where a film that grows is crowded and rough. Energies are electronic, with no zero-point energy unless they say so. Against 9 binding energies of H, O and small molecules on Ru, Rh and Ir, derived from measurements, the mean absolute error was 0.33 eV (29% of the mean size) in rev-vdW-DF2, 0.49 (43%) in r²SCAN+rVV10, 0.33 (29%) in optB88-vdW and 0.29 (25%) in RPBE. In rev-vdW-DF2, all of them were too strong. RPBE's error is mostly that of NH₃ and two alkanes, which it binds too weakly or not at all. In rev-vdW-DF2, 7 differences between them of over 0.2 eV (0.61 on average) were 25% off, and 100% had the right sign. So rev-vdW-DF2 missed our pass mark (0.2 eV and 25%, with differences under 50% off and 85% right in sign). Trends between faces are barely tested. No measured case had a halogen, a precursor or a large ligand, or was on Mo or a compound. In all 26 whole reactions that were checked against tabulated enthalpies (of metal halides, carbonyls and RuO₄), all four methods put the way from the gaseous precursor to the film too far uphill, by a mean 1.6 to 1.9 eV a molecule (47% to 57% of the mean size). Their spread doesn't show this error, and how it's shared among the steps is unknown."], "members": [{"member": "Al₃Ti(110)", "note": "TiBr4* has a moment in r²SCAN+rVV10 that differs from rev-vdW-DF2's by over 2 μB, so that energy may include the slab's own magnetism. TiBr4* had the program's warning on its electronic state: unconfirmed state. TiBr3* has a moment in r²SCAN+rVV10 that differs from rev-vdW-DF2's by over 2 μB, so that energy may include the slab's own magnetism. TiBr3* had the program's warning on its electronic state: unconfirmed state.", "rev-vdW-DF2": -0.03, "r²SCAN+rVV10": -0.15, "optB88-vdW": -0.04, "RPBE": -0.26}, {"member": "γ-TiAl(110)", "note": "TiBr3* has a moment, but r²SCAN+rVV10 would make the whole slab a magnet. So that method ran without spin, and its energy includes rev-vdW-DF2's change with spin, of -0.00 eV. TiBr3* has a moment in RPBE that differs from rev-vdW-DF2's by over 2 μB, so that energy may include the slab's own magnetism.", "rev-vdW-DF2": -0.52, "r²SCAN+rVV10": -0.61, "optB88-vdW": -0.52, "RPBE": -0.79}], "agreement": {"margin": 0.05, "all methods but RPBE": {"on_each_member's_sign": {"agree": 1, "disagree": 0, "too_close_to_tell": 1}, "on_each_pair's_order": {"agree": 1, "disagree": 0}}, "all methods": {"on_each_member's_sign": {"agree": 1, "disagree": 0, "too_close_to_tell": 1}, "on_each_pair's_order": {"agree": 1, "disagree": 0}}, "r²SCAN+rVV10 against rev-vdW-DF2": {"on_each_member's_sign": {"agree": 1, "disagree": 0, "too_close_to_tell": 1}, "on_each_pair's_order": {"agree": 1, "disagree": 0}, "mean_difference": -0.105, "mean_absolute_difference_as_percent_of_the_mean_size": 38.2, "mean_absolute_difference_in_changes_between_members_as_percent_of_their_mean_size": 6.1}, "optB88-vdW against rev-vdW-DF2": {"on_each_member's_sign": {"agree": 1, "disagree": 0, "too_close_to_tell": 1}, "on_each_pair's_order": {"agree": 1, "disagree": 0}, "mean_difference": -0.005, "mean_absolute_difference_as_percent_of_the_mean_size": 1.8, "mean_absolute_difference_in_changes_between_members_as_percent_of_their_mean_size": 2.0}, "RPBE against rev-vdW-DF2": {"on_each_member's_sign": {"agree": 1, "disagree": 0, "too_close_to_tell": 1}, "on_each_pair's_order": {"agree": 1, "disagree": 0}, "mean_difference": -0.25, "mean_absolute_difference_as_percent_of_the_mean_size": 90.9, "mean_absolute_difference_in_changes_between_members_as_percent_of_their_mean_size": 8.2}}}, {"quantity": "the barrier, as the rise from the reactants to the highest of them, the top and the products, in eV", "methods_and_checks": ["Plane-wave PAW DFT. rev-vdW-DF2 made the structures and vibrations, from starts that learned potentials proposed, and r²SCAN+rVV10, optB88-vdW and RPBE are single points on those structures. optB88-vdW is close kin to rev-vdW-DF2, so their agreement shows little, and RPBE has no dispersion, so it binds large fragments too weakly. A star marks what is adsorbed. Each fragment is alone in its cell on a clean face, where a film that grows is crowded and rough. Energies are electronic, with no zero-point energy unless they say so. Against 15 barriers of small molecules on Ru, Rh, Ir and NiAl, derived from measurements (three are those of functionals that match molecular beams, one of them RPBE), the mean absolute error was 0.41 eV (46% of the mean size) in rev-vdW-DF2, 0.50 (55%) in r²SCAN+rVV10, 0.35 (39%) in optB88-vdW and 0.16 (18%) in RPBE. On average rev-vdW-DF2 put the 7 from the gas 0.56 eV (77%) too low, the 5 splittings on the surface 0.29 eV (31%) too low and the 3 recombinations 0.28 eV (22%) too high. In rev-vdW-DF2, 29 differences between them of over 0.2 eV (0.87 on average) were 58% off, and 86% had the right sign. So rev-vdW-DF2 missed our pass mark (0.2 eV and 25%, with differences under 50% off and 85% right in sign). RPBE met it. Trends between faces are barely tested. No measured case had a halogen, a precursor or a large ligand, or was on Mo or a silicide. In all 26 whole reactions that were checked against tabulated enthalpies (of metal halides, carbonyls and RuO₄), all four methods put the way from the gaseous precursor to the film too far uphill, by a mean 1.6 to 1.9 eV a molecule (47% to 57% of the mean size). Their spread doesn't show this error, and how it's shared among the steps is unknown."], "members": [{"member": "Al₃Ti(110)", "note": "TiBr4* has a moment in r²SCAN+rVV10 that differs from rev-vdW-DF2's by over 2 μB, so that energy may include the slab's own magnetism. TiBr4* had the program's warning on its electronic state: unconfirmed state. TiBr3* has a moment in r²SCAN+rVV10 that differs from rev-vdW-DF2's by over 2 μB, so that energy may include the slab's own magnetism. TiBr3* had the program's warning on its electronic state: unconfirmed state. The top has a moment in r²SCAN+rVV10 that differs from rev-vdW-DF2's by over 2 μB, so that energy may include the slab's own magnetism.", "rev-vdW-DF2": 0.56, "r²SCAN+rVV10": 0.61, "optB88-vdW": 0.54, "RPBE": 0.47}, {"member": "γ-TiAl(110)", "note": "TiBr3* has a moment, but r²SCAN+rVV10 would make the whole slab a magnet. So that method ran without spin, and its energy includes rev-vdW-DF2's change with spin, of -0.00 eV. TiBr3* has a moment in RPBE that differs from rev-vdW-DF2's by over 2 μB, so that energy may include the slab's own magnetism.", "rev-vdW-DF2": 0.08, "r²SCAN+rVV10": 0.11, "optB88-vdW": 0.1, "RPBE": 0.14}], "agreement": {"margin": 0.05, "all methods but RPBE": {"on_each_member's_sign": {"agree": 2, "disagree": 0}, "on_each_pair's_order": {"agree": 1, "disagree": 0}}, "all methods": {"on_each_member's_sign": {"agree": 2, "disagree": 0}, "on_each_pair's_order": {"agree": 1, "disagree": 0}}, "r²SCAN+rVV10 against rev-vdW-DF2": {"on_each_member's_sign": {"agree": 2, "disagree": 0}, "on_each_pair's_order": {"agree": 1, "disagree": 0}, "mean_difference": 0.04, "mean_absolute_difference_as_percent_of_the_mean_size": 12.5, "mean_absolute_difference_in_changes_between_members_as_percent_of_their_mean_size": 4.2}, "optB88-vdW against rev-vdW-DF2": {"on_each_member's_sign": {"agree": 2, "disagree": 0}, "on_each_pair's_order": {"agree": 1, "disagree": 0}, "mean_difference": 0.0, "mean_absolute_difference_as_percent_of_the_mean_size": 6.3, "mean_absolute_difference_in_changes_between_members_as_percent_of_their_mean_size": 8.3}, "RPBE against rev-vdW-DF2": {"on_each_member's_sign": {"agree": 2, "disagree": 0}, "on_each_pair's_order": {"agree": 1, "disagree": 0}, "mean_difference": -0.015, "mean_absolute_difference_as_percent_of_the_mean_size": 23.4, "mean_absolute_difference_in_changes_between_members_as_percent_of_their_mean_size": 31.3}}}]}